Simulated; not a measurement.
{"formula": "NaPdF4", "space_group": "P2_1/c", "property": "magnetic ground state among collinear orders", "method": {"name": "r²SCAN", "program": "dft", "known_error": "On insulators without a U in our tests, it told rightly whether a magnet has a net moment or is an antiferromagnet in 124 of 135, missed measured ordered moments by 0.4 μB on average, and gave an order to 9 of 22 that really have none. Its competing phases and elements may have used any of our builds. Put on one zero, their energies agreed within 0.13 meV per atom in nine of ten, but about one magnetic run in fifty ended in another state."}, "notes": ["The moments are spins alone, and a site's is that within a sphere whose radius is about 0.4 of its atom's shortest bond.", "A label such as F2 counts that element's sites, in the structure's order."], "caution": "Some of these results are doubtful; see the notes after them.", "values": {"magnetic_order": "antiferromagnetic", "kind_of_order_is_decided_in_this_method": true, "net_moment_μB_per_formula_unit": 0.0, "site_moments_μB": {"Pd": [0.54, -0.54], "F2": [0.05, -0.05]}, "list_of_orders_from_another_structure_or_filling": [{"order": "the ground state's order (spins opposed in all of the Pd–Pd pairs at 3.89 Å, none at 5.00 Å and none at 5.84 Å)", "energy_meV_per_magnetic_atom": -86}, {"order": "spins opposed in all of the Pd–Pd pairs at 3.89 Å, none at 5.00 Å and all at 5.84 Å", "energy_meV_per_magnetic_atom": -86}, {"order": "spins opposed in half of the Pd–Pd pairs at 3.89 Å, none at 5.00 Å and none at 5.84 Å", "energy_meV_per_magnetic_atom": -55}, {"order": "spins opposed in half of the Pd–Pd pairs at 3.89 Å, none at 5.00 Å and all at 5.84 Å", "energy_meV_per_magnetic_atom": -55}, {"order": "parallel spins (0.3 μB on Pd)", "energy_meV_per_magnetic_atom": 0}]}, "structure": {"cell": {"a": 5.89, "b": 4.936, "c": 5.946, "beta": 109.65}, "sites": [["Na", "2a", 0, 0, 0], ["Pd", "2d", 0.5, 0, 0.5], ["F", "4e", 0.1879, 0.1706, 0.3727], ["F", "4e", 0.3624, 0.7363, 0.673]], "relaxed_in": "r²SCAN", "starting_structure": "a calculated one from the Open Quantum Materials Database"}, "ground_state": {"method": "r²SCAN", "program": "dft", "energy_above_hull_meV_per_atom": 11}, "notes_on_the_results": {"notes": ["By their coarse meshes of k-points, the list's energies can be several meV off.", "Spins are opposed in all of the Pd–Pd pairs at 3.86 Å and in none at 4.94 Å. The spins form alternating (001) layers, 2.8 Å apart.", "This is the lowest state found from 12 collinear starts. The list's distances and energies, per Pd, are from rougher runs with fewer k-points, on the structure to which parallel spins first relaxed. With the two compared states relaxed and with the full k-points, this state lies 26 meV per Pd below parallel spins. The list leaves out further states, from −51 up. In the list, the state at 0 is a metal.", "Parallel spins gain 85 meV per Pd when they are relaxed from the opposed order's symmetrised structure, with the net moment held at 2 μB in the primitive cell, instead of the 1.0 that they had reached freely. That shifts atoms by up to 0.18 Å, and the gain includes any tilts or other moves that come with it. The comparison of the orders is with that state.", "The list is from before parallel spins gained 85 meV per Pd, so its differences hold much of that gain, and aren't couplings of the spins.", "Without a U, the gap in r²SCAN of a compound with moments on an open d shell can be several times too narrow."]}}